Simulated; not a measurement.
{"formula": "Ba3MgMo2O9", "space_group": "C2", "property": "band gap and magnetic moments under pressure", "method": {"name": "r²SCAN+U (U = 2.7 eV on Mo), from cells of slightly less and more volume with the shape and atoms relaxed, at 0 K", "program": "dft", "known_error": "In our tests of r²SCAN on nine mostly stiff crystals without moments, the gap's dE/d ln V was on average 1.0 eV from the measured one and its dE/dP 7 meV per GPa, though a soft crystal's error per GPa can be many times that, and those tests say nothing of a magnet's slopes."}, "notes": ["The remaining notes are on the crystal's structure and ground state.", "The gap in r²SCAN+U may be too narrow, but a U on Mo or W can also open a gap in a crystal that is really a metal.", "r²SCAN+U can choose the wrong magnetic order, or give one to a crystal that really has none.", "A U can give moments to a compound with one d electron that really has none, as it does the metal SrVO₃, and VO₂, whose ions really pair.", "With a U, an order of the d orbitals can distort a crystal far more than it really does."], "caution": "Some of these results are doubtful; see the notes after them.", "values": {"gap_slope_with_pressure_meV_per_GPa": null, "gap_slope_with_log_volume_eV": null, "least_direct_gap_slope_with_log_volume_eV": null, "log_moment_slope_with_log_volume": 0.54, "hydrostatic_bulk_modulus_GPa": 133}, "structure": {"cell": {"a": 10.031, "b": 5.716, "c": 7.052, "beta": 90.93}, "sites": [["Ba", "2a", 0, 0, 0], ["Ba", "4c", 0.1665, 0.4946, 0.3361], ["Mg", "2b", 0, 0.9993, 0.5], ["Mo", "4c", 0.1658, 0.4945, 0.8248], ["O", "2a", 0, 0.4987, 0], ["O", "4c", 0.0862, 0.2519, 0.6735], ["O", "4c", 0.0877, 0.736, 0.681], ["O", "4c", 0.1726, 0.9913, 0.3285], ["O", "4c", 0.247, 0.2735, 0.0012]], "relaxed_in": "r²SCAN+U (U = 2.7 eV on Mo)", "starting_structure": "a calculated one from the Alexandria database"}, "ground_state": {"method": "r²SCAN+U", "program": "dft", "energy_above_hull_meV_per_atom": 12, "band_gap_eV": 0.85, "magnetic_order": "antiferromagnetic"}, "notes_on_the_results": {"notes": ["With 2% less and more volume (steps of 0.02 in ln V), and the shape and atoms relaxed, in the same magnetic order, the pressure changes by +2.82 and −2.51 GPa, which is a bulk modulus of 133 GPa. Each 1% of volume changes a by 0.34%, b by 0.33% and c by 0.34%, and the angles too.", "The r²SCAN+U gap changes by −79 meV when squeezed and by +90 meV when stretched. Those make no single slope. The squeezed side alone gives a dE/d ln V of 3.97 eV and the stretched side 4.49, and neither counts as a result.", "The least direct gap changes by −77 meV when squeezed and by +88 meV when stretched. Those make no single slope. The squeezed side alone gives a dE/d ln V of 3.85 eV and the stretched side 4.40, and neither counts as a result.", "The integral of the spin density's size, which is 0.15 μB per atom, changes by −1.09% when squeezed and by +1.05% when stretched, so d ln m/d ln V is 0.54.", "The remaining notes are on the crystal's structure and ground state.", "The crystal's relaxation began in space group P-3m1 with 15 atoms in the primitive cell, and didn't keep that symmetry."]}, "run_times": {"this_property": ["r²SCAN+U relaxation in a fixed cell, 7 runs (30 atoms, 96 k-points, spin-polarised): from 78 s (6 steps) to 3.0 min (4 steps) on 16 vCPUs, summing to 15 min.", "r²SCAN+U single point with band energies, 3 runs (30 atoms, 96 k-points, bands at 35 k-points, spin-polarised): 39 to 75 s each on 16 vCPUs, summing to 3.0 min.", "Together these used 4.9 vCPU-hours."]}}